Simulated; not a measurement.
{"formula": "C22H24O4S2", "space_group": "P-1", "property": "band gap", "method": {"name": "HSE06, without phonons or spin–orbit coupling, but for the values that name the coupling", "program": "dft", "known_error": ""}, "notes": ["HSE06's band edges were sought on its k-mesh, at points where the ground state's bands lie at or near their edges, and where its own levels pointed to a narrower gap. So a place that symmetry doesn't fix is usually taken from those bands, and is only rough.", "Coordinates of k are in the reciprocal axes of the conventional cell."], "structure": {"cell": {"a": 7.557, "b": 7.944, "c": 9.429, "alpha": 87.23, "beta": 89.52, "gamma": 61.81}, "sites": [["C", "2i", 0.005, 0.1878, 0.1424], ["C", "2i", 0.0237, 0.8528, 0.7164], ["C", "2i", 0.122, 0.1115, 0.3856], ["C", "2i", 0.1618, 0.7628, 0.9598], ["C", "2i", 0.1835, 0.1887, 0.1042], ["C", "2i", 0.2159, 0.3529, 0.703], ["C", "2i", 0.2802, 0.6688, 0.194], ["C", "2i", 0.3009, 0.113, 0.3488], ["C", "2i", 0.3297, 0.1523, 0.2066], ["C", "2i", 0.4547, 0.0813, 0.4584], ["C", "2i", 0.4896, 0.2493, 0.4772], ["H", "2i", 0.0958, 0.0867, 0.4961], ["H", "2i", 0.0685, 0.4589, 0.737], ["H", "2i", 0.1636, 0.8512, 0.6881], ["H", "2i", 0.2099, 0.2214, 0.6833], ["H", "2i", 0.2072, 0.2187, -0.0055], ["H", "2i", 0.2202, 0.6464, 0.2942], ["H", "2i", 0.32, 0.7835, 0.2], ["H", "2i", 0.3274, 0.325, 0.7862], ["H", "2i", 0.4109, 0.538, 0.1639], ["H", "2i", 0.3828, 0.7846, 0.4532], ["H", "2i", 0.4671, 0.1546, 0.1757], ["H", "2i", 0.4846, 0.6945, 0.6245], ["O", "2i", 0.1201, 0.7231, 0.0915], ["O", "2i", 0.3216, 0.7557, 0.9283], ["S", "2i", 0.267, 0.4533, 0.5423]], "relaxed_in": "r²SCAN+rVV10", "starting_structure": "a measured one from the Crystallography Open Database"}, "values": {"band_gap_eV": 3.29, "gap_type": "indirect", "valence_top_at": "zone-boundary point k = (0, 0, 0.5)", "conduction_bottom_at": "zone-boundary point k = (0.5, 0, −0.5)", "least_direct_gap_eV": 3.4, "least_direct_gap_at": "near k = (−0.11, 0.17, 0.14)", "band_gap_with_spin_orbit_eV": 3.29}, "ground_state": {"method": "r²SCAN+rVV10", "program": "dft", "energy_above_hull_meV_per_atom": 168, "band_gap_eV": 2.42, "magnetic_order": "none"}, "notes_on_the_results": {"notes": ["Spin–orbit coupling doesn't change the gap in r²SCAN on this structure, and so is taken not to change HSE06's.", "The remaining notes are on the crystal's structure and ground state.", "Its volume ends 5% smaller than in the measured structure from which it began. The calculation leaves out thermal and zero-point expansion."]}, "run_times": {"this_property": ["HSE06 single point with band energies (52 atoms, 3×3×3 k-mesh, bands at 9 k-points): 36 s on 32 vCPUs (AMD EPYC).", "r²SCAN single point, 2 runs (52 atoms): 8 s (3×3×3 k-mesh) and 10 s (80 k-points) on 16 vCPUs (AMD EPYC).", "r²SCAN single point with band energies, 2 runs (52 atoms, 3×3×3 k-mesh): 15 s (bands at 59 k-points) and 16 s (bands at 90 k-points) on 16 vCPUs.", "r²SCAN+SOC single point with band energies (52 atoms, 3×3×3 k-mesh, with a search for the band edges over many further k-points): 21 s on 16 vCPUs (AMD EPYC).", "Together these used 38 vCPU-minutes.", "Of these, the runs added for a study of the band edges with spin–orbit coupling (methods run: r²SCAN, r²SCAN+SOC) used 19 vCPU-minutes.", "A calculation may also rest on runs that weren't added for it."]}}